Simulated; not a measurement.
{"film": "amorphous In–Zn oxide (In:Zn = 1:1)", "defect": "one added Cl", "series": "Added Cl atoms in amorphous In–Zn oxide (In:Zn = 1:1), from site to site", "method": "Plane-wave PAW DFT in our DFT code, at the one k-point (¼, ¼, ¼) and at the film's own fixed lattice. r²SCAN found the structures, with the middle of a smooth cutoff at 330 eV in the searches and then at 540 eV. HSE06, DD-PBE0 and HISS are single points at those structures, at 510 eV. DD-PBE0 has 1/ε∞ = 0.248 of exact exchange, by the film's calculated ε∞, and HISS is a double range-separated hybrid. An even number of electrons was relaxed without spin, and then tested for a lower magnetic state in r²SCAN, but not in the hybrids. \"HSE06, relaxed\" is no single point, but has each structure converged again in HSE06. At each charge DFT relaxed starting structures about the site. Where a first round of those gave a form of the wanted sort, with an even number of electrons, a learned potential proposed more. The lowest form of that sort was taken, which needn't be the lowest in the cell. Where hops were searched, it then settled, step by step, into any lower minimum that it reaches with its charge kept, either over less than 0.2 eV or, if that minimum is no hop away, by a way no higher than its lowest hop. The film wasn't annealed about it. Only the ion Cl⁻ was searched, between the film's atoms or in the place of an O that it pushes out. The first starts lay within about 3.5 Å of the chosen O, and were followed wherever they relaxed to. A formation energy has the Fermi level at the same method's conduction edge, counts Cl from ½Cl₂ at rest, and has Kumagai and Oba's correction for a charge's images. The edges are from a 2×2×2 mesh through Γ. Electrons that spread over more than a quarter of the atoms are the band's, and give no value. Atoms' charges and spins, lengths and harmonic wavenumbers are r²SCAN's, the last with all but the defect's own atoms held. A free energy adds the ideal gases, those atoms' modes and an O₂'s spin states, less the chosen O's three modes for each O of the film that those atoms include or replace, and no other change in the film's vibrations or edges. To see whether the glass itself had relaxed, each of r²SCAN's forms was undone and relaxed, which can miss a gain. A form one hop away wasn't, and may include one. It's the end of a hop that was recorded, and others may end lower. In, Ga and Zn count as bonded to O, F or N within 2.65, 2.35 and 2.5 Å, and to Cl within 0.35 more. Two anions are bonded within 2.1 Å, or 2.3 with Cl. A metal's count of O leaves out an added O₂. Its bond to O is broken or made if it passes that length by 0.15 Å on both sides. Coordinates are in Å from the middle of the defect's anions, or from the O that has most of a lone hole, as are a form's distances to the chosen site and to other forms. The film's change leaves out any atom that is added or taken out, with its bonds.", "film's_making": "The film is modelled by 7 cubic, periodic and stoichiometric cells of 162 atoms, with no surface and no hydrogen of their own. A learned potential cooled each from a melt, at 10 K/ps from 1,900 to 700 K, at no pressure. 5 more of this film's cells were dropped for beginning to crystallise. r²SCAN relaxed the cells to zero pressure, though a cube keeps a shear stress of about 1 GPa, and aged them: it put a vacancy (neutral, and +2) or a proton at each O, or a hydride beside each metal atom, relaxed, undid that and relaxed again, and kept any form that was over 0.04 eV lower with no O–O or metal–metal bond. A wider search can still find lower ones. A sputtered or ALD film isn't made so, and its structure may differ.", "known_errors": "At 30 sites of ten such defects in three compositions, r²SCAN's search was repeated with up to twice the starts and other random shakes. Of their 55 forms, 51 kept their energy within 0.05 eV. The other four differed by 0.3 to 0.5 eV (20 to 35% of r²SCAN's mean gap), two each way, so a search can miss a lower form. In cells four times as large, relaxed again in r²SCAN at the lower cutoff and with no new search, 55 formation energies moved by 0.13 eV, and 39 levels by 0.12 (root mean squares; both about 9% of that gap). Those of charged added O, of two holes and of two trapped electrons moved by up to 0.5. At the same structures, 16 r²SCAN levels differed in VASP by 0.04 eV, and 47 formation energies by 0.08 (root mean squares; 3 and 6% of that gap).", "lab_check": "No energy or level of this defect in an amorphous film was compared with a measurement, so those and their trends with composition are unchecked. In crystals, the enthalpies of making ZnCl₂, GaCl₃ and InCl₃ from their metals' oxides and Cl₂, with O₂ given off, were compared with measured ones, at 298 K and with r²SCAN's harmonic modes. HSE06's were 0.06 eV off for each Cl (a root mean square; 25% of these small enthalpies), within our bar of 0.2 eV, r²SCAN's 28%, DD-PBE0's 24% and HISS's 9%. HSE06's changes between metals were off by 12% of the measured changes, within our bar of 50%. None has dispersion, which would lower these open crystals, so errors may cancel there. HSE06's gap of amorphous InGaZnO₄ is 21% under measured ones, and DD-PBE0's and HISS's are 8 to 9% over.", "cell": {"atoms": "In36 Zn36 O90", "side_Å": 12.78, "film's_density_g/cm³": 6.32}, "site": "cell 6, site 82, an O that was chosen at random, apart from its cell's others", "cell's_gap_eV": {"r²SCAN": 0.87, "HSE06": 1.94, "DD-PBE0": 2.61, "HISS": 2.83, "HSE06, relaxed": 2.01}, "calculated_static_permittivity_in_the_correction": 14.6, "charges": [{"charge": "−1", "starting_structures": "45", "it_is": "a chloride ion", "its_anions": [{"atom": "Cl", "its_metals_(and_how_many_O_each_has)": "Zn at 2.36 Å (4 O), Zn at 2.51 Å (4 O), Zn at 2.69 Å (4 O)", "Bader_charge_e": -0.69}], "from_the_chosen_site_Å": 5.34, "film's_change": {"furthest_move": "O by 0.42 Å"}, "atoms_within_3.5_Å_xyz": "Cl 0.00 0.00 0.00; Zn -0.79 0.21 -2.21; Zn -1.39 -2.08 0.04; Zn -0.83 2.55 0.03; O 0.11 2.30 -1.66; O 2.43 -0.29 1.46; O -1.19 1.72 2.01; O 0.41 -2.89 0.18; O -2.33 -1.27 1.60; O -1.89 -1.50 -1.94; Zn 1.14 -2.44 -1.63; Zn 3.16 -0.05 -0.31; In 1.44 -2.04 2.01; O 0.70 -0.96 -2.98; In -1.27 -0.08 3.11; O 2.23 2.48 0.57; In 1.80 1.55 2.43", "its_own_atoms'_wavenumbers_cm⁻¹": [237, 217, 157], "formation_energy_eV": {"r²SCAN": -0.72, "HSE06": -0.57, "DD-PBE0": -0.89, "HISS": -1.13, "HSE06, relaxed": -0.61}, "of_which_the_images'_correction_in_r²SCAN_eV": 0.11, "to_add_for_a_free_energy_eV": {"against": "1 bar of Cl₂", "100 °C": 0.35}}], "notes": ["At charge −1, this is the form into which it settled while its hops were searched, 0.21 eV under the first search's lowest in r²SCAN."], "note_on_the_runs": "A run of rough relaxations has up to four, with the time of all and the steps of the longest.", "run_times": ["rough r²SCAN relaxations of a search, in our DFT code, 15 runs (162 to 163 atoms): 136 to 1,057 s each on 4 vCPUs (AMD EPYC, Intel Xeon).", "relaxations with a learned potential, and not DFT (163 atoms): 7 s on one shared H100.", "r²SCAN relaxation and single point, in our DFT code, 3 runs (162 to 163 atoms): 282 to 491 s each on 8 vCPUs (AMD EPYC, Intel Xeon).", "single points in HSE06, DD-PBE0, HISS, with the search for lower states, in our DFT code, 2 runs (163 atoms): 37 to 42 s each on one H100.", "HSE06 relaxation and single point, in our DFT code, 2 runs (163 atoms): 22 to 36 s each on one H100.", "r²SCAN force constants by finite differences, in our DFT code, 3 runs (162 to 163 atoms): 185 to 543 s each on 8 vCPUs (AMD EPYC, Intel Xeon).", "the molecule Cl₂ in each method, with its modes, in our DFT code (2 atoms): 231 s on 8 vCPUs (Intel Xeon).", "rough r²SCAN relaxations of a search, in our DFT code (162 atoms): 49 s on 8 vCPUs (AMD EPYC).", "single points in HSE06, DD-PBE0, HISS, with the search for lower states, in our DFT code (162 atoms): 38 s on one H200.", "HSE06 relaxation and single point, in our DFT code (162 atoms): 18 s on one H200.", "single points in r²SCAN, HSE06, DD-PBE0, HISS, with the search for lower states, in our DFT code (162 atoms): 113 s on one H200.", "single points in HSE06, with the search for lower states, in our DFT code (162 atoms): 34 s on one H200."]}